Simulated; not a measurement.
{"formula": "CuAu2InTe4", "space_group": "I-42m", "property": "electric field gradients and quadrupole couplings", "method": {"name": "r²SCAN+rVV10", "program": "dft", "known_error": "These runs use's own PAW data, which differ from the ground state's."}, "notes": ["The gradients are for atoms at rest. Vzz is the tensor's principal value of largest size. A coupling is the size of eQVzz/h, for the isotope's tabulated quadrupole moment Q (Stone, IAEA, INDC(NDS)-0833, 2021).", "Spin–orbit coupling is left out, which can move the gradients at and beside Au, In and Te. In our tests it moved some heavy elements' by next to nothing, and Bi's in Bi₂Se₃ by over half."], "caution": "Some of these results are doubtful; see the notes after them.", "values": {"sites": {"Cu": {"Vzz_1e21_V_per_m2": -0.42, "asymmetry": 0.0, "isotope": "63Cu", "quadrupole_coupling_size_MHz": 2.25, "highest_NQR_line_MHz": 1.12}, "Au": {"Vzz_1e21_V_per_m2": -4.43, "asymmetry": 0.0, "Vzz_axis": "along c", "isotope": "197Au", "quadrupole_coupling_size_MHz": 58.6, "highest_NQR_line_MHz": 29.3}, "In": {"Vzz_1e21_V_per_m2": 0.93, "asymmetry": 0.0, "isotope": "115In", "quadrupole_coupling_size_MHz": 17.3, "highest_NQR_line_MHz": 2.88}, "Te": {"Vzz_1e21_V_per_m2": -15.0, "asymmetry": 0.07}}}, "structure": {"cell": {"a": 6.075, "c": 12.792}, "sites": [["Cu", "2a", 0, 0, 0], ["Au", "4d", 0, 0.5, 0.25], ["In", "2b", 0, 0, 0.5], ["Te", "8i", 0.23, 0.23, 0.1236]], "relaxed_in": "r²SCAN+rVV10", "starting_structure": "a calculated one from the Alexandria database"}, "ground_state": {"method": "r²SCAN+rVV10", "program": "dft", "energy_above_hull_meV_per_atom": 83, "magnetic_order": "none"}, "notes_on_the_results": {"notes": ["By Löwdin's projections in the DFT code, Au's d orbitals hold 9.71 electrons, and dxy + dx²−y² − (dxz + dyz)/2 − dz² is +0.03, with z along the axis of Vzz. These counts move charge from anions to cations, so they compare only between sites with like neighbours, and to about 0.03 electron. A positive imbalance makes Vzz more positive, but uneven p orbitals, which aren't counted, often outweigh it.", "The gradient at Au is less sure than the known error says. Those of linear gold(I) were 11 to 38% too small, and those of square-planar gold(III) up to 1.9 mm/s off, most of all where the measured one is near zero.", "At Cu, In and Te, a coarser mesh of k-points may change the gradient by up to a quarter, or by 0.04 × 10²¹ V/m² where it is small."]}, "run_times": {"this_property": ["r²SCAN+rVV10 single point with electric field gradients (8 atoms, 2,025 k-points): 98 s on 4 vCPUs (Intel Xeon).", "r²SCAN+rVV10 single point with electric field gradients on a coarser k-mesh as a check (8 atoms, 864 k-points): 1.7 min on 4 vCPUs (Intel Xeon).", "r²SCAN+rVV10 single point (8 atoms, 392 k-points): 47 s on 4 vCPUs (AMD EPYC).", "Together these used 16 vCPU-minutes."]}}